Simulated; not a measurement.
{"formula": "LiPmS2", "space_group": "R-3m", "property": "electric field gradients and quadrupole couplings", "method": {"name": "r²SCAN", "program": "our DFT code", "known_error": "In our tests on 74 crystals, 83 quadrupole couplings of various elements lay typically 10% from the measured ones, and within 25% four times in five, though small ones can be far off."}, "notes": ["The gradients are for atoms at rest. Vzz is the tensor's principal value of largest size. A coupling is the size of eQVzz/h, for the isotope's tabulated quadrupole moment Q (Stone, IAEA, INDC(NDS)-0833, 2021).", "Any hyperfine field from the 4f moments of Pm is left out.", "The remaining notes are on the crystal's structure and ground state.", "Pm is calculated as trivalent, with its 4f electrons held in the core, so their moment and levels are left out. Its PAW file is pslibrary's, regenerated with an added f projector that was set by agreement with VASP.", "The gap in r²SCAN is usually too narrow, but the 4f levels that are left out, above all Pr's and Tb's, can really lie inside a wide gap, and make the real one narrower still."], "caution": "The crystal's structure or ground state is in some doubt; see the notes after the results.", "values": {"sites": {"Li": {"Vzz_1e21_V_per_m2": 0.028, "asymmetry": 0.0, "Vzz_axis": "along c", "isotope": "7Li", "quadrupole_coupling_size_MHz": 0.027, "highest_NQR_line_MHz": 0.013}, "Pm": {"Vzz_1e21_V_per_m2": null}, "S": {"Vzz_1e21_V_per_m2": -0.35, "asymmetry": 0.0, "isotope": "33S", "quadrupole_coupling_size_MHz": 0.595, "highest_NQR_line_MHz": 0.298}}}, "structure": {"cell": {"a": 4.027, "c": 18.642}, "sites": [["Li", "3a", 0, 0, 0], ["Pm", "3b", 0, 0, 0.5], ["S", "6c", 0, 0, 0.2516]], "relaxed_in": "r²SCAN", "starting_structure": "a calculated one from the Alexandria database"}, "ground_state": {"method": "r²SCAN", "program": "our DFT code", "energy_above_hull_meV_per_atom": 4, "magnetic_order_without_4f_moments": "none"}, "notes_on_the_results": {"notes": ["In 10²¹ V/m², Vzz comes out as +2.37 (asymmetry 0.00) at Pm. That isn't given as a value, since the 4f electrons are frozen as a round shell, which leaves out their own gradient.", "The remaining notes are on the crystal's structure and ground state.", "Learned potentials relaxed some other structures of this formula and put them higher, and DFT didn't calculate them, so one may still be lower."]}, "run_times": {"this_property": ["Our DFT code, r²SCAN single point with electric field gradients (4 atoms, 500 k-points): 5 s on 4 vCPUs (Intel Xeon)."]}}